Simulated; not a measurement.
{"formula": "Y2ScRhAl3Si2", "space_group": "Amm2", "property": "electric field gradients and quadrupole couplings", "method": {"name": "r²SCAN", "program": "dft", "known_error": "In our tests on 74 crystals, 83 quadrupole couplings of various elements lay typically 10% from the measured ones, and within 25% four times in five, though small ones can be far off."}, "notes": ["The gradients are for atoms at rest. Vzz is the tensor's principal value of largest size. A coupling is the size of eQVzz/h, for the isotope's tabulated quadrupole moment Q (Stone, IAEA, INDC(NDS)-0833, 2021). A site's number counts its element's sites in the structure's order."], "caution": "Some of these results are doubtful; see the notes after them.", "structure": {"cell": {"a": 4.179, "b": 11.687, "c": 6.821}, "sites": [["Y", "4d", 0, 0.2084, 0], ["Sc", "2a", 0, 0, 0.3763], ["Rh", "2a", 0, 0, 0.7759], ["Al", "2b", 0.5, 0, 0.0244], ["Al", "4e", 0.5, 0.1164, 0.6688], ["Si", "4e", 0.5, 0.1611, 0.2907]], "relaxed_in": "r²SCAN", "starting_structure": "a calculated one from the Open Quantum Materials Database"}, "values": {"sites": {"Y": {"Vzz_1e21_V_per_m2": 2.82, "asymmetry": 0.37}, "Sc": {"Vzz_1e21_V_per_m2": 1.33, "asymmetry": 0.49, "isotope": "45Sc", "quadrupole_coupling_size_MHz": 7.09, "highest_NQR_line_MHz": 1.48}, "Rh": {"Vzz_1e21_V_per_m2": 2.74, "asymmetry": 0.83}, "Al1": {"Vzz_1e21_V_per_m2": -2.1, "asymmetry": 0.22, "Vzz_axis": "along a", "isotope": "27Al", "quadrupole_coupling_size_MHz": 7.43, "highest_NQR_line_MHz": 2.21}, "Al2": {"Vzz_1e21_V_per_m2": -2.83, "asymmetry": 0.49, "Vzz_axis": "along a", "isotope": "27Al", "quadrupole_coupling_size_MHz": 10.0, "highest_NQR_line_MHz": 2.89}, "Si": {"Vzz_1e21_V_per_m2": -2.92, "asymmetry": 0.39}}}, "ground_state": {"method": "r²SCAN", "program": "dft", "energy_above_hull_meV_per_atom": 7, "magnetic_order": "none"}, "notes_on_the_results": {"notes": ["By Löwdin's projections, Al1's p orbital along the axis of Vzz holds 0.94 electrons, and the two across it 0.70 each on average; Al2's p orbital along the axis of Vzz holds 0.93 electrons, and the two across it 0.69 each on average. These counts move charge from anions to cations, so they compare only between sites with like neighbours, and to about 0.03 electron. In our tests such counts followed large changes of a gradient, but not always those of about 10%.", "At Y, Sc, Rh and Si, a coarser mesh of k-points may change the gradient by up to a quarter, or by 0.04 × 10²¹ V/m² where it is small.", "Where the asymmetry is near 1, Vzz's sign and axis say little."]}, "run_times": {"this_property": ["r²SCAN single point with electric field gradients, 2 runs (9 atoms): 13 s (1,152 k-points) and 22 s (2,496 k-points) on 16 vCPUs (AMD EPYC).", "r²SCAN single point (9 atoms, 540 k-points): 32 s on 4 vCPUs (AMD EPYC).", "Together these used 11 vCPU-minutes."]}}